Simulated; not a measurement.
{"formula": "C4H4N2O10V4Zn", "space_group": "Cmcm", "property": "orbital make-up of the electronic states", "method": {"name": "r²SCAN+rVV10, with Löwdin's projections of the states", "program": "our DFT code", "known_error": "In our tests on 61 crystals, our DFT code and VASP agreed within 0.05 eV on a centre and 1 point on a share nine times in ten, but another choice of orbitals often changes a share by 10 to 60% of itself, and typically moves a centre by 0.1 eV, or by 0.3 for an early metal's d and 0.7 for a metal's p."}, "notes": ["Our DFT code projects the states on free atoms' orbitals, made orthogonal by Löwdin's method, and our own script averages over energy, so counts and shares are approximate.", "A shell's centre is the mean energy of the middle 80% of its filled states, over all its element's atoms, and its marks are the means around their 10% and 90% points. Its count includes its share of the bonds, so a formally empty shell has one too.", "In our tests against measurement (in arXiv:1505.05245 and arXiv:2007.11150), r²SCAN put the d states of Zn and Cd 1.6 to 3.2 eV too high.", "Energies are from the valence-band top, and states are counted down to −12 eV, or −17 for Zn 3d. A shell may have gaps between its marks, so its centre is a mean and needn't be a level. Weight in a distant band can pull a mark far out, and the centre too.", "The shares of the highest filled and the lowest empty state are means over any states that are degenerate with them. Those within 0.3 eV can differ, since a flatter band nearby can outweigh that state.", "The rest of the states lies in shells that aren't named, such as most elements' outer s, or in no orbital, as between the atoms. Most metals' empty p shells aren't projected on, so their neighbours' counts and shares take in part of that weight.", "The remaining notes are on the crystal's structure and ground state.", "Without a U, the gap in r²SCAN+rVV10 of a compound with moments on an open d shell can be several times too narrow.", "r²SCAN+rVV10 can choose the wrong magnetic order, or give one to a crystal that really has none."], "caution": "Some of these results are doubtful; see the notes after them.", "structure": {"cell": {"a": 14.222, "b": 6.898, "c": 11.493}, "sites": [["Zn", "4c", 0, 0.1845, 0.25], ["V", "16h", 0.2111, 0.137, 0.1041], ["C", "8f", 0, 0.2152, 0.6501], ["C", "8f", 0, 0.4157, 0.6509], ["O", "8g", 0.2465, 0.6185, 0.25], ["O", "16h", 0.0996, 0.1847, 0.1192], ["O", "16h", 0.225, 0.1301, 0.5694], ["N", "4c", 0, 0.4859, 0.25], ["N", "4c", 0, 0.8829, 0.25], ["H", "8f", 0, 0.1337, 0.5696], ["H", "8f", 0, 0.5021, 0.5729]], "relaxed_in": "r²SCAN+rVV10", "starting_structure": "a measured one from the Crystallography Open Database"}, "values": {"filled_shells": {"Zn 3d": {"electrons_per_atom": 9.9, "centre_eV": -6.21, "lower_mark_eV": -7.2, "upper_mark_eV": -3.8}, "V 3d": {"electrons_per_atom": 3.0, "centre_eV": -4.82, "lower_mark_eV": -6.7, "upper_mark_eV": -0.7}, "C 2p": {"electrons_per_atom": 2.4, "centre_eV": -6.87, "lower_mark_eV": -10.1, "upper_mark_eV": -3.3}, "O 2p": {"electrons_per_atom": 4.8, "centre_eV": -4.59, "lower_mark_eV": -6.6, "upper_mark_eV": -2.8}, "N 2p": {"electrons_per_atom": 3.2, "centre_eV": -6.28, "lower_mark_eV": -10.0, "upper_mark_eV": -3.1}, "H 1s": {"electrons_per_atom": 0.6, "centre_eV": -7.76, "lower_mark_eV": -10.2, "upper_mark_eV": -5.2}}, "shares_within_0.3_eV_of_the_valence_band_top_percent": {"V 3d": 85, "O 2p": 13, "the rest": 2}, "shares_within_0.3_eV_of_the_conduction_band_bottom_percent": {"V 3d": 45, "N 2p": 19, "O 2p": 17, "C 2p": 15, "the rest": 4}, "shares_of_the_highest_filled_state_percent": {"V 3d": 83, "O 2p": 15, "the rest": 2}, "shares_of_the_lowest_empty_state_percent": {"V 3d": 68, "O 2p": 27, "N 2p": 1, "the rest": 5}, "other_spins_edge_below_the_valence_band_top_eV": 2.01, "other_spins_edge_above_the_conduction_band_bottom_eV": 0.2, "top_and_bottom_have_opposite_spins": false}, "ground_state": {"method": "r²SCAN+rVV10", "program": "our DFT code", "energy_above_hull_meV_per_atom": 130, "magnetic_order": "ferromagnetic", "kind_of_order_is_decided_in_this_method": false}, "notes_on_the_results": {"notes": ["What a shell has below the lowest energy that is counted, as in the 2s bands of N, O and F, is left out, so its count can be short. That limit may run through a band here, so the marks and centres of C 2p and H 1s may depend on it.", "The remaining notes are on the crystal's structure and ground state.", "The magnetic order is undecided, since the lowest states are too close to rank with confidence."]}, "run_times": {"this_property": ["Our DFT code, r²SCAN+rVV10 single point with density of states (50 atoms, 75 k-points, 405-point k-mesh for the density of states, spin-polarised): 2.6 min on 16 vCPUs (AMD EPYC)."]}}